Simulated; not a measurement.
{"formula": "P2O5", "space_group": "Fdd2", "property": "Seebeck coefficient against doping and temperature", "of": {"carriers": "electrons"}, "method": {"name": "Boltzmann equation at a constant relaxation time, on r²SCAN's bands with spin–orbit coupling", "program": "The DFT code and BoltzTraP2 26.3.1", "known_error": "In our only tests with gaps over 1 eV in r²SCAN, on three oxides and TiCoSb, whose gaps reach 2.2 eV, it fell short of all 14 measured coefficients, typically by a third. Our checks add no k-points between the lines that a note describes, so a value can occasionally be off by several times what they show, above all where many bands cross near an edge, as in a supercell."}, "notes": ["Each mass is that of one parabolic band with as many electrons and the same conductivity or Seebeck coefficient.", "The values without an axis are for grains of all orientations side by side.", "While one sign of carrier conducts, the coefficient depends on how the relaxation time changes with energy, and not on its length. The second set of values has scattering in proportion to the density of states, which in doped crystals missed measurements by more, nearly always falling short, and sometimes had the wrong sign.", "The highest power factor is sought among the dopings of 10¹⁷ to 10²¹ per cm³ that give the coefficient the carriers' own sign, and leave the Fermi level within 0.5 eV of the gap.", "Doping only moves the Fermi level in the static crystal's bands, which is crude at 10²¹ per cm³. Phonon drag and polarons are left out, and whether the crystal can be so doped or so heated isn't calculated.", "The remaining notes are on the crystal's structure and ground state.", "A real form can lie above another if it is made at high pressure or temperature. DFT can also misrank two forms, as r²SCAN puts rutile above anatase, and hcp Co above bcc.", "The gap in r²SCAN is typically 20 to 30% too narrow, by our tests."], "caution": "Some of these results are doubtful; see the notes after them.", "structure": {"cell": {"a": 8.137, "b": 16.367, "c": 5.32}, "sites": [["P", "16b", 0.0802, 0.0753, 0], ["O", "8a", 0, 0, 0.1431], ["O", "16b", 0.0709, 0.3637, 0.4746], ["O", "16b", 0.0842, 0.3062, 0.0188]], "relaxed_in": "r²SCAN", "starting_structure": "a measured one from the Crystallography Open Database"}, "values": {"net_doping_per_cm3": [1e+18, 1e+19, 1e+20, 1e+21], "seebeck_coefficient_microvolt_per_K": {"300 K": [-415, -224, -75, null], "600 K": [-506, -310, -134, null], "900 K": [-560, -363, -177, null]}, "seebeck_coefficient_with_scattering_by_density_of_states_microvolt_per_K": {"300 K": [-370, -182, -48, null], "600 K": [-458, -263, -95, null], "900 K": [-509, -313, -131, null]}, "seebeck_coefficient_by_axis_microvolt_per_K": {"a": {"300 K": [-415, -224, -74, null], "600 K": [-506, -310, -134, null], "900 K": [-560, -363, -177, null]}, "b": {"300 K": [-416, -224, -75, null], "600 K": [-507, -312, -135, null], "900 K": [-562, -365, -180, null]}, "c": {"300 K": [-414, -223, -73, null], "600 K": [-504, -308, -131, null], "900 K": [-556, -359, -173, null]}}, "conductivity_over_relaxation_time_1e18_per_ohm_m_s": {"300 K": [0.052, 0.51, 4.9, null], "600 K": [0.05, 0.5, 4.8, null], "900 K": [0.049, 0.48, 4.7, null]}, "conductivity_over_relaxation_time_by_axis_1e18_per_ohm_m_s": {"a": {"300 K": [0.055, 0.55, 5.3, null], "600 K": [0.054, 0.53, 5.2, null], "900 K": [0.052, 0.52, 5.0, null]}, "b": {"300 K": [0.061, 0.61, 5.9, null], "600 K": [0.06, 0.6, 5.8, null], "900 K": [0.058, 0.58, 5.7, null]}, "c": {"300 K": [0.039, 0.38, 3.6, null], "600 K": [0.037, 0.37, 3.5, null], "900 K": [0.035, 0.35, 3.4, null]}}, "fermi_level_above_the_conduction_band_bottom_eV": {"300 K": [-0.06, 0.01, 0.14, null], "600 K": [-0.17, -0.05, 0.12, null], "900 K": [-0.31, -0.13, 0.09, null]}, "conductivity_mass_in_electron_masses": {"300 K": [0.55, 0.55, 0.57, null], "600 K": [0.56, 0.56, 0.58, null], "900 K": [0.58, 0.58, 0.6, null]}, "seebeck_mass_in_electron_masses": {"300 K": [0.55, 0.55, 0.55, null], "600 K": [0.55, 0.55, 0.56, null], "900 K": [0.56, 0.56, 0.56, null]}, "highest_power_factor_over_relaxation_time_1e10_W_per_m_K2_s": {"300 K": 3.1, "600 K": 8.6, "900 K": 15}, "doping_at_that_power_factor_per_cm3": {"300 K": 4e+19, "600 K": 1e+20, "900 K": 2e+20}, "seebeck_coefficient_at_that_power_factor_microvolt_per_K": {"300 K": -129, "600 K": -134, "900 K": -137}, "gap_of_these_bands_eV": 6.42}, "ground_state": {"method": "r²SCAN", "program": "dft", "energy_above_hull_meV_per_atom": 7, "magnetic_order": "none"}, "notes_on_the_results": {"notes": ["The bands have a gap of 6.42 eV, against a gap of 6.42 eV without spin–orbit coupling.", "Within 0.3 eV of their bottom, the conduction bands have minima at Γ (one valley).", "The sums count the calculated bands' states within 1.2 eV of the band edges, with BoltzTraP2's limit on the Fermi function's argument (fd._FD_XMAX) set to 60. For the second set, our script finds the mean squared velocity at each energy in bins of 0.005 meV, on up to eight randomly shifted k-meshes.", "BoltzTraP2 interpolated the bands from 405 k-points that symmetry leaves distinct, and misses further points near the edges by about 1 meV. The crystal's lattice planes lie up to 8.2 Å apart, so each k-point near a band edge was put on a line of 16 across the zone, at right angles to those planes. As a check, the sums were repeated with lines of half as many, and with a Fourier series that is smoother from one line to the next, each time with other random shifts. That changes the given tables of Seebeck coefficients and conductivities by 5% or less, with a coefficient's size taken as at least 86 μV/K and at most 500.", "A null Seebeck coefficient at one doping is where the Fermi level would lie over 0.5 eV beyond the gap, which wasn't calculated.", "The remaining notes are on the crystal's structure and ground state.", "The crystal lies 7 meV per atom above another structure of this formula, a measured one (COD 2003536) in space group Pnma, whose strongest bonds, judged by their lengths, form layers."]}, "run_times": {"this_property": ["r²SCAN+SOC single point with band energies, 3 runs (14 atoms, 48 k-points): from 13 s (bands at 25 k-points) to 23 s (bands at 62 k-points) on 16 vCPUs (AMD EPYC), summing to 53 s.", "r²SCAN+SOC single point with band energies, 2 runs (14 atoms, 48 k-points): 2.0 min (bands at 149 k-points) and 3.6 min (bands at 148 k-points) on 4 vCPUs (Intel Xeon).", "BoltzTraP2, band interpolation and Boltzmann transport, 3 runs (14 atoms, 20 bands): from 47 s (259 irreducible k-points) to 60 s (405 irreducible k-points) on 4 vCPUs (AMD EPYC), summing to 2.6 min.", "BoltzTraP2, band interpolation and search for valleys (14 atoms, 20 bands, 114 irreducible k-points): 4 s on 4 vCPUs (Intel Xeon).", "Together these used 47 vCPU-minutes."]}}